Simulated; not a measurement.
{"formula": "YO", "space_group": "P-3m1", "property": "orbital make-up of the electronic states", "method": {"name": "r²SCAN+rVV10, with Löwdin's projections of the states", "program": "our DFT code", "known_error": "In our tests on 61 crystals, our DFT code and VASP agreed within 0.05 eV on a centre and 1 point on a share nine times in ten, but another choice of orbitals often changes a share by 10 to 60% of itself, and typically moves a centre by 0.1 eV, or by 0.3 for an early metal's d and 0.7 for a metal's p."}, "notes": ["Our DFT code projects the states on free atoms' orbitals, made orthogonal by Löwdin's method, and our own script averages over energy, so counts and shares are approximate.", "A shell's centre is the mean energy of the middle 80% of its filled states, over all its element's atoms, and its marks are the means around their 10% and 90% points. Its count includes its share of the bonds, so a formally empty shell has one too.", "What a shell has below the lowest energy that is counted, as in the 2s bands of N, O and F, is left out, so its count can be short.", "Energies are from the valence-band top, and states are counted down to −12 eV. A shell may have gaps between its marks, so its centre is a mean and needn't be a level. Weight in a distant band can pull a mark far out, and the centre too.", "The shares of the highest filled and the lowest empty state are means over any states that are degenerate with them. Those within 0.3 eV can differ, since a flatter band nearby can outweigh that state.", "The rest of the states lies in shells that aren't named, such as most elements' outer s, or in no orbital, as between the atoms. Most metals' empty p shells aren't projected on, so their neighbours' counts and shares take in part of that weight.", "The d shell of Y is wide enough to take in part of the neighbours' states, so its weight in the filled states can be too high."], "caution": "The crystal's structure or ground state is in some doubt; see the notes after the results.", "structure": {"cell": {"a": 3.72, "c": 6.246}, "sites": [["Y", "2d", "1/3", "2/3", 0.2323], ["O", "2d", "1/3", "2/3", 0.859]], "relaxed_in": "r²SCAN+rVV10", "starting_structure": "a calculated one from the Alexandria database"}, "values": {"filled_shells": {"Y 4d": {"electrons_per_atom": 1.4, "centre_eV": -3.79, "lower_mark_eV": -6.2, "upper_mark_eV": -0.2}, "O 2p": {"electrons_per_atom": 4.9, "centre_eV": -5.31, "lower_mark_eV": -6.2, "upper_mark_eV": -4.4}}, "shares_within_0.3_eV_of_the_valence_band_top_percent": {"Y 4d": 66, "O 2p": 8, "the rest": 26}, "shares_within_0.3_eV_of_the_conduction_band_bottom_percent": {"Y 4d": 82, "O 2p": 3, "the rest": 15}, "shares_of_the_highest_filled_state_percent": {"Y 4d": 73, "O 2p": 7, "the rest": 20}, "shares_of_the_lowest_empty_state_percent": {"Y 4d": 76, "O 2p": 1, "the rest": 23}}, "ground_state": {"method": "r²SCAN+rVV10", "program": "our DFT code", "energy_above_hull_meV_per_atom": 78, "magnetic_order": "none"}, "notes_on_the_results": {"notes": ["The remaining notes are on the crystal's structure and ground state.", "At its size, the gap in r²SCAN+rVV10 is typically 20 to 40% too narrow, by our tests, and can be under half the real one."]}, "run_times": {"this_property": ["Our DFT code, r²SCAN+rVV10 single point with density of states (4 atoms, 405 k-points, 2,601-point k-mesh for the density of states): 15 s on 4 vCPUs (AMD EPYC)."]}}